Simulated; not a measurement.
{"formula": "Ta2CN", "space_group": "P4/mmm", "property": "vacancy", "of": {"defect": "N vacancy", "charge": 0}, "method": {"name": "r²SCAN supercell, relaxed in a fixed cell", "program": "dft", "known_error": "In 25 pure metals the vacancy's energy was 0.3 eV from the measured one on average and up to 1.1 eV off; no alloy or metallic compound was checked, and of magnetic compounds only two oxides, whose O vacancies were 0.3 and 0.9 eV too high."}, "notes": ["The values leave out spin–orbit coupling."], "values": {"formation_energy_with_its_atom_put_in_its_element_eV": null, "element_as": null, "change_of_net_moment_muB": null}, "structure": {"cell": {"a": 3.129, "c": 4.434}, "sites": [["Ta", "1a", 0, 0, 0], ["Ta", "1d", 0.5, 0.5, 0.5], ["C", "1b", 0, 0, 0.5], ["N", "1c", 0.5, 0.5, 0]], "relaxed_in": "r²SCAN", "starting_structure": "an ordered model of a disordered alloy, made by putting other elements into a structure from the Materials Project or the Crystallography Open Database and relaxing it with the learned potential PET-OMat"}, "ground_state": {"method": "r²SCAN", "program": "dft", "energy_above_hull_meV_per_atom": 178, "magnetic_order": "none"}, "notes_on_the_results": {"notes": ["Its energy isn't settled. The crystal itself has a lower form, into which the defect lets it relax. With the atom put back, the supercell of 68 atoms relaxes to 8 meV per atom under the crystal, or 0.51 eV in all. There Ta has moved furthest, by 0.18 Å, and to within 0.1 Å the space group is P-1. In a metal, so small a gain may come from the sampling of k-points. In a supercell of 68 atoms that repeats every 9.4 Å, the calculation gave 1.16 eV for the vacancy, against N₂ molecules. The vacancy is set against the supercell relaxed without it, which lies 0.51 eV under the undistorted crystal. A lone vacancy's energy in this crystal may be very different, so nothing here counts as a value. A learned potential (PET-OMat) finds the crystal itself ready to distort, as DFT does, so DFT started from the undistorted crystal. Other minima weren't looked for, and one may be lower.", "The remaining notes are on the crystal's structure and ground state.", "Another structure of this formula, one from the Materials Project in space group I4_1/amd, lies 20 meV per atom below the crystal."]}, "run_times": {"this_property": ["The learned potential PET-OMat, relaxations of a supercell with a vacancy (67 atoms, 1 defect position): 24 s on 16 vCPUs (AMD EPYC).", "r²SCAN relaxation in a fixed cell, 2 runs (3×3×3 k-mesh): 74 s (67 atoms, 10 steps) and 96 s (68 atoms, 13 steps) on 16 vCPUs (AMD EPYC).", "r²SCAN single point, 5 runs: from 18 s (4 atoms, 3,570 k-points) to 2.2 min (67 atoms, 210 k-points) on 16 vCPUs (AMD EPYC), summing to 6.1 min.", "r²SCAN single point (4 atoms, 459 k-points): 10 s on 4 vCPUs (AMD EPYC).", "Together these used 2.5 vCPU-hours.", "Its runs, timed or not, include those on the perfect crystal, but not any shared ones behind its element's energy."]}}